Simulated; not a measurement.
{"formula": "Y2ScCu3Ga4", "space_group": "P-4m2", "property": "Bader charges", "method": {"name": "r²SCAN, with Bader's analysis of the density", "program": "our DFT code", "known_error": "In our tests on over 100 crystals, our DFT code's and VASP's mean charges of an element differed by 0.01 e in the median, and by about 0.3 e at most, in perchlorates, where our DFT code's match a calculation with all the electrons."}, "notes": ["Sites are numbered by element in the order of the structure's list, and are given only where an element's atoms differ by 0.05 e or more.", "A Bader charge is not an oxidation state: in a salt it's usually smaller, and in an alloy it also counts how the atoms share the space.", "Our own script averages the atoms' charges, and gives any maximum of the density on a bond between two like atoms of a non-metal or metalloid to those atoms.", "Electrons between the atoms, as in an electride, count as an atom's unless the density has a maximum there."], "structure": {"cell": {"a": 4.028, "c": 11.187}, "sites": [["Y", "2g", 0, 0.5, 0.2718], ["Sc", "1a", 0, 0, 0], ["Cu", "1b", 0.5, 0.5, 0], ["Cu", "2g", 0, 0.5, 0.6276], ["Ga", "1c", 0.5, 0.5, 0.5], ["Ga", "1d", 0, 0, 0.5], ["Ga", "2g", 0, 0.5, 0.8398]], "relaxed_in": "r²SCAN", "starting_structure": "a calculated one from the Alexandria database"}, "values": {"mean_charges_e": {"Y": 1.69, "Sc": 1.47, "Cu": -0.76, "Ga": -0.64}, "charges_of_unlike_sites_e": {"Ga1": -0.15, "Ga2": -0.17, "Ga3": -1.12}, "mean_basin_volumes_Å3": {"Y": 16.3, "Sc": 12.0, "Cu": 18.2, "Ga": 20.6}}, "ground_state": {"method": "r²SCAN", "program": "our DFT code", "energy_above_hull_meV_per_atom": 94, "magnetic_order": "none"}, "repeats": [{"of": "Bader's analysis", "report": ["The program critic2 divided VASP's r²SCAN density of our DFT code's structure among the atoms by Bader's method.", "Bader charges, in e, as each element's mean: Y +1.68, Sc +1.45, Cu −0.76 and Ga −0.63.", "Where an element's atoms differ, their charges by site are: Ga1 −0.16, Ga2 −0.17 and Ga3 −1.10."]}], "run_times": {"this_property": ["Our DFT code, r²SCAN single point with Bader charges (10 atoms, 486 k-points): 72 s on 4 vCPUs (Intel Xeon)."]}}